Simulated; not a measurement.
{"formula": "TiCoGe", "space_group": "P-62m", "property": "magnetocrystalline anisotropy and orbital moments", "method": {"name": "r²SCAN with spin–orbit coupling, in the projected form, by second variation, summed by tetrahedra, without the spins' canting", "program": "dft", "known_error": "On 20 ferromagnetic metals in our tests, given their measured structures and orders, it had the measured easy direction for 16 and the anisotropy constant within a factor of two for 10, but another order can reverse its sign. r²SCAN has no unique form for spins that can tilt. On 60 random magnets with small cells, in the DFT code but with smearing, older PAW data and coarser k-meshes, the spin–orbit part in its multicollinear form, which we trust less, differed from the projected form's by a median of 21%, and had the other sign for 6."}, "notes": ["The anisotropy is for 0 K, and includes the dipolar energy. We haven't tested the orbital moments against measurements.", "The remaining notes are on the crystal's structure and ground state.", "A crystal with this formula and space group has been made, but this one began from another, predicted structure, and needn't have the same arrangement of atoms.", "r²SCAN puts the magnetic metals Cr, Fe and Co too low in energy beside many of their compounds, so one that has been made can seem unstable, most of all where that element is among its competing phases.", "r²SCAN can give a metal moments that are too large, or that the real one lacks, and can choose the wrong order."], "values": {"anisotropy_constant_MJ_per_m3": -0.06, "anisotropy_energy_meV_per_magnetic_atom": -0.023, "easy_plane_at_right_angles_to": "c", "direction_is_clear_of_the_k_point_error": true, "orbital_moments_μB": {"spins along c": {"Co2": 0.032}, "spins along a": {"Co2": 0.042}}}, "structure": {"cell": {"a": 6.656, "c": 3.164}, "sites": [["Ti", "3f", 0.3844, 0, 0], ["Co", "1a", 0, 0, 0], ["Co", "2d", "1/3", "2/3", 0.5], ["Ge", "3g", 0.7252, 0, 0.5]], "relaxed_in": "r²SCAN", "starting_structure": "a calculated one from the Open Quantum Materials Database"}, "ground_state": {"method": "r²SCAN", "program": "dft", "energy_above_hull_meV_per_atom": 61, "magnetic_order": "antiferromagnetic"}, "notes_on_the_results": {"notes": ["In the calculated order, spins are parallel out to 3.16 Å, and opposed in all of the Co2–Co2 pairs at 3.84 Å and in all at 4.98 Å. An element's sites are numbered as they come in the structure. The real crystal's pattern can be another.", "Spin–orbit coupling is added to the collinear state by second variation. In r²SCAN the spin moments within atomic spheres are Co2 ±1.10 μB.", "The spins lie in the plane at right angles to c. Along c they cost 0.0227 meV per magnetic atom more, so K = −0.060 MJ/m³, to within about 0.019 from the k-points and how they are summed.", "In meV per magnetic atom, the energy along a less that along c is made of −0.0181 from spin–orbit coupling in second variation with smearing, −0.0117 from removing the smearing and +0.0070 from the dipolar fields between the atoms (without a sample's shape). Half the change in each element's spin–orbit energy is Ti +0.0042, Co −0.0279, Ge +0.0063. That splits what two elements cause together equally between them, and would add up to the first part if second order were exact. The shares leave out what removing the smearing adds, so they are at best a rough guide to which element causes the anisotropy.", "Orbital moments are means over a site's atoms, projected on orthogonalised (Löwdin) atomic orbitals, in second variation, and positive where parallel to the atom's spin.", "The dipolar part is summed over the spin density of the run without spin–orbit coupling. It leaves out each atom's field on itself, taking an atom to be all the points that lie nearest to it. With touching spheres as the atoms, it would be +0.0072 meV per magnetic atom, in place of +0.0070.", "In its projected form, r²SCAN sees the spin density only along the direction that is being tested, so a tilt of the spins away from that direction has no exchange field. Symmetry lets the spins cant when they lie along some of these directions. The projected form leaves out the energy of that canting, which can exceed the whole anisotropy, and reverse its sign.", "The finest k-mesh has 3,456 points. The directions' energies are summed on it by tetrahedra, which have no smearing but converge more slowly with the k-mesh. The density, the spin and orbital moments and the elements' shares have a Gaussian smearing of 0.1 eV. The PAW data and the cutoff, of 561 eV, are the defaults of the DFT code.", "The remaining notes are on the crystal's structure and ground state.", "The crystal lies 61 meV per atom above another structure of this formula, one built by analogy with a form of TiMnGe, in space group Ima2."]}, "run_times": {"this_property": ["r²SCAN single point (9 atoms, 432 k-points, spin-polarised): 26 s on 4 vCPUs (Intel Xeon).", "NumPy and SciPy, dipolar sum over the spin density: 4 s on 4 vCPUs (Intel Xeon).", "r²SCAN single point with force-theorem magnetic anisotropy, continued from the converged state (9 atoms, 432 k-points, 3,456-point k-mesh for the non-self-consistent bands, spin-polarised): 4.0 min on 4 vCPUs (Intel Xeon).", "Together these used 18 vCPU-minutes."]}}